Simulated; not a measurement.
{"formula": "Na2LiAg3Cl6", "space_group": "C2/m", "property": "band gap", "method": {"name": "HSE06, without phonons or spin–orbit coupling, but for the values that name the coupling", "program": "dft"}, "notes": ["Coordinates of k are in the reciprocal axes of the conventional cell."], "values": {"band_gap_eV": 4.08, "gap_type": "indirect", "valence_top_at": "zone-boundary point k = (0, 1, 0)", "conduction_bottom_at": "Γ", "least_direct_gap_eV": 4.25, "least_direct_gap_at": "Γ", "band_gap_with_spin_orbit_eV": 4.04}, "structure": {"cell": {"a": 6.771, "b": 11.741, "c": 6.709, "beta": 109.63}, "sites": [["Na", "4g", 0, 0.3335, 0], ["Li", "2a", 0, 0, 0], ["Ag", "2d", 0, 0.5, 0.5], ["Ag", "4h", 0, 0.1686, 0.5], ["Cl", "4i", 0.237, 0, 0.7627], ["Cl", "8j", 0.2426, 0.1603, 0.2465]], "relaxed_in": "r²SCAN", "starting_structure": "a calculated one from the Alexandria database"}, "ground_state": {"method": "r²SCAN", "program": "dft", "energy_above_hull_meV_per_atom": 17, "band_gap_eV": 3.11, "magnetic_order": "none"}, "notes_on_the_results": {"notes": ["The gap with spin–orbit coupling is HSE06's, less the 0.04 eV that the coupling takes from the gap in r²SCAN on this structure."], "on_the_method": {"known_error": "In our tests on ten ionic halides to which it gave 4 to 6 eV, HSE06 was 1.1 to 2.6 eV narrower than the measured band gap."}}, "run_times": {"this_property": ["HSE06 single point with band energies (12 atoms, 3×3×3 k-mesh, bands at 5 k-points): 22 s on 16 vCPUs (Intel Xeon).", "r²SCAN+SOC single point with band energies (12 atoms, 36 k-points, with a search for the band edges over many further k-points): 20 s on 16 vCPUs (Intel Xeon).", "Together these used 11 vCPU-minutes.", "Of these, the runs added for a study of the band edges with spin–orbit coupling (methods run: r²SCAN+SOC) used 5.3 vCPU-minutes.", "A calculation may also rest on runs that weren't added for it."]}}